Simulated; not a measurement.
{"formula": "ZnCl2", "space_group": "Pna2_1", "property": "phonon spectrum", "method": {"name": "harmonic phonons by finite displacements in r²SCAN+rVV10", "program": "The DFT code for the forces and phonopy 4.13 for the interpolation, with our own scripts for the force constants and sums", "known_error": "In our tests of r²SCAN on insulators without moments, the highest optical frequency at Γ, without any longitudinal shift, was typically 1.3% from the measured one (91 crystals) and the entropy at 298 K 1.2% (62), with nine in ten within about 6 and 4%, but one soft polar mode was 30% too low."}, "notes": ["The force constants are from frozen waves at 8 distinct wavevectors, on a superlattice that is at least 12 Å across.", "The LO–TO splitting is from Born charges and ε∞ found by perturbation theory with r²SCAN.", "The optical frequencies at Γ are without the shift of the longitudinal modes.", "The sums over the modes are given whether or not the crystal survives to each temperature, and leave out anharmonicity and thermal expansion.", "An instability between the calculated wavevectors could be missed, as could a weak one to a uniform strain.", "The Debye temperature is that of a Debye spectrum with the same mean frequency, and can lie far from the usual one, which rests on the sound waves.", "The dispersion's lines are in the reciprocal axes of the conventional cell, and run from Γ up to the wave that doubles the primitive cell. A point with * is interpolated, which is least sure for the lowest branches, and can make a real mode imaginary. At ζ = 0 the longitudinal modes have their shift for that direction.", "Wavevectors q are in the reciprocal axes of the conventional cell.", "The remaining notes are on the crystal's structure and ground state.", "The gap of a halide in r²SCAN+rVV10 is typically 25 to 35% too narrow, by our tests."], "values": {"has_imaginary_modes": false, "highest_frequency_cm-1": 329, "optical_frequencies_at_gamma_cm-1": [49, 50, 60, 63, 78, 80, 87, 88, 89, 98, 100, 106, 109, 109, 121, 123, 125, 230, 239, 252, 264, 268, 278, 280, 281, 284, 287, 291, 298, 298, 309, 310, 315], "highest_longitudinal_frequency_at_gamma_cm-1": 329, "frequencies_at_zone_boundary_cm-1": {"q = (0, 0, 1/2)": [36, 36, 42, 42, 65, 65, 70, 70, 78, 78, 81, 81, 97, 97, 111, 111, 114, 114, 128, 128, 240, 240, 264, 264, 275, 275, 282, 282, 289, 289, 292, 292, 314, 314, 314, 314], "q = (0, 1/2, 0)": [36, 36, 38, 38, 48, 48, 77, 77, 79, 79, 90, 90, 97, 97, 109, 109, 115, 115, 124, 124, 232, 232, 259, 259, 276, 276, 282, 282, 292, 292, 296, 296, 310, 310, 316, 316], "q = (1/2, 0, 0)": [37, 37, 43, 43, 52, 52, 71, 71, 88, 88, 92, 92, 98, 98, 101, 101, 114, 114, 123, 123, 236, 236, 266, 266, 270, 270, 276, 276, 293, 293, 295, 295, 309, 309, 321, 321], "q = (1/2, 1/2, 0)": [39, 39, 41, 41, 68, 68, 75, 75, 82, 82, 82, 82, 99, 99, 109, 109, 113, 113, 118, 118, 234, 234, 266, 266, 269, 269, 278, 278, 294, 294, 295, 295, 311, 311, 317, 317], "q = (0, 1/2, 1/2)": [43, 43, 46, 46, 61, 61, 76, 76, 77, 77, 86, 86, 94, 94, 108, 108, 117, 117, 124, 124, 237, 237, 264, 264, 275, 275, 281, 281, 293, 293, 294, 294, 308, 308, 317, 317], "q = (1/2, 0, 1/2)": [51, 51, 51, 51, 71, 71, 71, 71, 79, 79, 79, 79, 100, 100, 100, 100, 119, 119, 119, 119, 252, 252, 252, 252, 283, 283, 283, 283, 287, 287, 287, 287, 315, 315, 315, 315], "q = (1/2, 1/2, 1/2)": [53, 53, 55, 55, 63, 63, 65, 65, 90, 90, 91, 91, 96, 96, 100, 100, 115, 115, 118, 118, 250, 250, 251, 251, 281, 281, 287, 287, 288, 288, 290, 290, 310, 310, 316, 316]}, "dispersion_cm-1": {"(ζ, 0, 0)": {"ζ = 0": [0, 0, 0, 49, 50, 61, 63, 78, 80, 87, 88, 89, 100, 106, 109, 109, 109, 123, 125, 127, 230, 239, 256, 264, 268, 278, 280, 281, 285, 291, 298, 298, 307, 309, 315, 329], "ζ = 1/4*": [19, 24, 39, 48, 54, 59, 63, 74, 76, 88, 89, 91, 99, 101, 105, 112, 112, 114, 125, 126, 232, 238, 259, 266, 268, 273, 278, 281, 289, 292, 297, 297, 307, 310, 316, 327], "ζ = 1/2": [37, 37, 43, 43, 52, 52, 71, 71, 88, 88, 92, 92, 98, 98, 101, 101, 114, 114, 123, 123, 236, 236, 266, 266, 270, 270, 276, 276, 293, 293, 295, 295, 309, 309, 321, 321]}, "(0, ζ, 0)": {"ζ = 0": [0, 0, 0, 49, 50, 60, 63, 78, 80, 87, 89, 89, 98, 105, 106, 109, 109, 121, 123, 126, 230, 239, 252, 264, 277, 280, 281, 284, 287, 291, 292, 298, 308, 310, 315, 319], "ζ = 1/4*": [19, 20, 28, 47, 48, 59, 68, 77, 77, 85, 91, 91, 96, 100, 107, 110, 112, 119, 123, 125, 230, 236, 255, 263, 277, 278, 280, 284, 288, 292, 294, 297, 309, 310, 315, 318], "ζ = 1/2": [36, 36, 38, 38, 48, 48, 77, 77, 79, 79, 90, 90, 97, 97, 109, 109, 115, 115, 124, 124, 232, 232, 259, 259, 276, 276, 282, 282, 292, 292, 296, 296, 310, 310, 316, 316]}, "(0, 0, ζ)": {"ζ = 0": [0, 0, 0, 49, 50, 60, 63, 79, 80, 87, 88, 90, 98, 100, 109, 109, 117, 121, 123, 125, 230, 239, 252, 268, 277, 278, 281, 284, 287, 288, 291, 298, 309, 310, 315, 324], "ζ = 1/4*": [20, 24, 43, 50, 53, 62, 63, 76, 79, 80, 81, 92, 95, 99, 109, 111, 112, 121, 125, 128, 232, 248, 249, 268, 277, 279, 279, 284, 288, 289, 291, 295, 310, 311, 315, 320], "ζ = 1/2": [36, 36, 42, 42, 65, 65, 70, 70, 78, 78, 81, 81, 97, 97, 111, 111, 114, 114, 128, 128, 240, 240, 264, 264, 275, 275, 282, 282, 289, 289, 292, 292, 314, 314, 314, 314]}}, "density_of_states": {"bin_width_cm-1": 20, "percent_of_modes": [0, 3, 10, 12, 13, 12, 5, 0, 0, 0, 0, 4, 4, 9, 16, 11, 1]}, "mean_frequency_cm-1": 172, "mean_frequency_by_element_cm-1": {"Zn": 150, "Cl": 183}, "debye_temperature_of_the_mean_frequency_K": 330, "widest_gap_cm-1": 101, "branch_groups": [{"branches": 20, "range_cm-1": [0, 129], "kinetic_energy_percent": {"Cl": 61, "Zn": 39}}, {"branches": 12, "range_cm-1": [230, 298], "kinetic_energy_percent": {"Cl": 72, "Zn": 28}}, {"branches": 4, "range_cm-1": [307, 329], "kinetic_energy_percent": {"Cl": 80, "Zn": 20}}], "zero_point_energy_meV_per_atom": 31.9, "vibrational_free_energy_meV_per_atom": {"50 K": 31, "100 K": 26, "200 K": 4, "298 K": -29, "600 K": -171, "1000 K": -419}, "vibrational_entropy_J_per_K_mol_atoms": {"50 K": 5.9, "100 K": 14.4, "200 K": 27.3, "298 K": 36.2, "600 K": 53.0, "1000 K": 65.6}, "isochoric_heat_capacity_J_per_K_mol_atoms": {"50 K": 9.1, "100 K": 15.5, "200 K": 21.3, "298 K": 23.2, "600 K": 24.5, "1000 K": 24.8}, "isochoric_specific_heat_at_298_K_J_per_g_K": 0.51, "mean_on_site_force_constant_N_per_m": {"Zn": 127, "Cl": 92}, "rms_displacement_along_one_axis_at_298_K_Å": {"Zn": 0.155, "Cl": 0.164}, "rms_displacement_along_one_axis_at_0_K_Å": {"Zn": 0.054, "Cl": 0.064}, "rms_displacement_by_axis_at_298_K_Å": {"Zn": {"a": 0.153, "b": 0.159, "c": 0.151}, "Cl": {"a": 0.168, "b": 0.164, "c": 0.158}}}, "measured": ["Measured on ZnCl2 (phase not stated): heat capacity 71.3 J/(mol K), or 23.8 J/(K·mol of atoms) (298 K).", "Measured on ZnCl2 (phase not stated): heat capacity 23.78 J/(K·mol of atoms) (298.15 K).", "Measured on ZnCl2 (phase not stated): heat capacity 17.05 cal/(mol K) (298.15 K).", "Measured on ZnCl2 (phase not stated): standard entropy 108.3 J/(mol K) (298 K).", "Measured on ZnCl2 (tetragonal): standard entropy 111.5 J/(mol K) (298 K)."], "structure": {"cell": {"a": 6.367, "b": 7.518, "c": 6.055}, "sites": [["Zn", "4a", 0.0839, 0.125, 0], ["Cl", "4a", 0.0751, 0.1259, 0.3755], ["Cl", "4a", 0.0807, 0.6268, 0.3744]], "relaxed_in": "r²SCAN+rVV10", "starting_structure": "a calculated one from the Materials Project"}, "ground_state": {"method": "r²SCAN+rVV10", "program": "dft", "energy_above_hull_meV_per_atom": 0, "magnetic_order": "none"}, "notes_on_the_results": {"notes": ["The zone's boundary is listed only where a wave doubles the cell. The softest mode there has 52% of its kinetic energy on Zn and 48% on Cl, and moves the atoms mostly along a."]}, "run_times": {"this_property": ["r²SCAN+rVV10 single point, 19 runs (12 atoms, 32 k-points): 17 to 26 s each on 4 vCPUs (Intel Xeon), summing to 6.9 min.", "r²SCAN+rVV10 single point, 63 runs (24 atoms, 16 k-points): 5 to 22 s each on 16 vCPUs, summing to 12 min.", "r²SCAN DFPT permittivity and Born charges with their ground state (12 atoms, 36 k-points, further k-points of its own for the field's response): 17 s on 16 vCPUs (Intel Xeon).", "phonopy, phonon spectrum and thermal properties from given force constants (12 atoms): 2 s on 4 vCPUs (AMD EPYC).", "phonopy, phonon density of states from given force constants (12 atoms): 1 s on 4 vCPUs (AMD EPYC).", "phonopy, phonon dispersion from given force constants (12 atoms): 2 s on 4 vCPUs (AMD EPYC).", "Together these used 3.6 vCPU-hours."]}}